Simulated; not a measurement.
{"step": "Al(CH3CH(CH2)CH3)3Br* → Al(CH3CH(CH2)CH3)2Br* + CH3CH(CH2)CH3*", "abbreviations": {"CH3CH(CH2)CH3": "isobutyl, C4H9"}, "face": "Al₃Ta(110)", "about": "Part of a network of reactions for the thermal atomic layer deposition of Al3Ta on itself. The slab was cut from the crystal at rev-vdW-DF2's lattice (a = 3.846, c = 8.550 Å), and is 8.1 Å thick, with its lowest 57% of atoms held and Al outermost. In rev-vdW-DF2 it had the lowest surface energy of 23 endings of 9 low-index faces that aren't polar, each in its smallest cell, at chemical potentials midway between those of the film's equilibria with its two neighbouring solids. In rev-vdW-DF2's tests of this slab with Cl, CO and an adatom, a finer k-mesh than the energies' moved an energy of adsorption by up to 0.01 eV (0.7%), a wider cell (where the site was the same) by 0.01 eV (0.6%), and more held layers by 0.04 eV (2.3%), where the percentages are of those energies' mean size.", "method": "Plane-wave PAW DFT in our DFT code. rev-vdW-DF2 made the structures and vibrations, from starts that learned potentials proposed, and r²SCAN+rVV10, optB88-vdW and RPBE are single points on those structures. optB88-vdW is close kin to rev-vdW-DF2, so their agreement shows little, and RPBE has no dispersion, so it binds large fragments too weakly. A star marks what is adsorbed. Each fragment is alone in its cell on a clean face, where a film that grows is crowded and rough. Energies are electronic, with no zero-point energy unless they say so. The slab is Al88Ta24, with its lowest 64 atoms held, in a cell of 1.86 nm² by 30 Å, with a dipole correction. Its k-mesh is 2×2 shifted for structures and 3×3 shifted for energies, which are extrapolated from a Gaussian smearing of 0.2 eV. Each energy had a search for lower electronic states. rev-vdW-DF2's also tested for a magnet, and the other methods have spin only where it found one. Wavenumbers are with the slab held still, so by the reduced mass the stretch of a bond to one of its atoms is too low, by up to about half where that atom is much the lighter. Reactants and products are each at their lowest found, and apart, from runs that aren't among those timed here. Atoms count as bonded within 1.22 times the sum of their covalent radii plus 0.1 Å, and hollows of different stacking aren't told apart.", "search": "The learned potential PET-MAD began 18 scans and 40 guesses with the bonds half made, and refined the lowest, which it also tried at 24 other places. Another learned potential climbed from 32 copies of the lowest tops. DFT tried 3 of the lowest paths, and a lower one may exist. Moves between sites and conformers are taken to be faster than the step. One calculator jumped between all these structures, which is the likely cause of any warning on its trajectory's energy.", "known_errors": ["Against 15 barriers of small molecules on Ru, Rh, Ir and NiAl, derived from measurements (three are those of functionals that match molecular beams, one of them RPBE), the mean absolute error was 0.41 eV (46% of the mean size) in rev-vdW-DF2, 0.50 (55%) in r²SCAN+rVV10, 0.35 (39%) in optB88-vdW and 0.16 (18%) in RPBE. On average rev-vdW-DF2 put the 7 from the gas 0.56 eV (77%) too low, the 5 splittings on the surface 0.29 eV (31%) too low and the 3 recombinations 0.28 eV (22%) too high. In rev-vdW-DF2, 29 differences between them of over 0.2 eV (0.87 on average) were 58% off, and 86% had the right sign. So rev-vdW-DF2 missed our pass mark (0.2 eV and 25%, with differences under 50% off and 85% right in sign). RPBE met it. Trends between faces are barely tested. No measured case had a halogen, a precursor or a large ligand, or was on Mo or a silicide.", "In all 26 whole reactions that were checked against tabulated enthalpies (of metal halides, carbonyls and RuO₄), all four methods put the way from the gaseous precursor to the film too far uphill, by a mean 1.6 to 1.9 eV a molecule (47% to 57% of the mean size). Their spread doesn't show this error, and how it's shared among the steps is unknown.", "A random 162 steps were searched again on PET-MAD alone, about three times as hard and from another seed. In rev-vdW-DF2 its top was over 0.1 eV lower (about 14% of a typical barrier) in 24, and that much higher in 11. Only 10 of the lower ones were converged saddles that lead to the products, and those were at most 0.5 eV lower.", "As a test of the program alone, VASP made r²SCAN+rVV10 single points on the same structures for 1099 steps of smaller fragments without spin. Its barriers differed from our DFT code's by a mean 0.004 eV (0.6% of their mean size), and by at most 0.03."], "outcome": "On the lowest proposed path DFT couldn't converge this step's saddle, so the barrier is only an estimate, which may be too high or too low. The top is no stationary point: DFT relaxed it with its reacting coordinates held where PET-MAD's path was highest, and with springs on any other bond within the adsorbate that was about to part. ", "reaction_energy_eV": {"rev-vdW-DF2": -0.54, "r²SCAN+rVV10": -0.61, "optB88-vdW": -0.39, "RPBE": -0.26, "range": "0.35 eV, 78% of their mean size (0.22 eV without RPBE)", "signs": "agree"}, "in_rev-vdW-DF2": {"apart": {"Al(CH3CH(CH2)CH3)3Br*": "Br to 1 Al", "Al(CH3CH(CH2)CH3)2Br*": "Al to 3 Al and 1 Ta; Br to 1 Al; C to 1 Al", "CH3CH(CH2)CH3*": "C to 1 Al"}, "at_the_top": {"bonds_to_the_slab_Å": {"Br2–Al(s)": [2.95], "C3–Al(s)": [2.06]}, "own_bonds_Å": {"Al1–Br2": 2.38, "C3–C6": 1.54, "C6–C8": 1.53, "C6–C12": 1.53, "Al1–C16": 1.97, "C16–C19": 1.54, "C19–C21": 1.53, "C19–C25": 1.53, "Al1–C29": 1.97, "C29–C32": 1.54, "C32–C34": 1.53, "C32–C38": 1.53}, "bader_charge_e": -0.88, "bader_charges_e": {"Al1": 2.16, "Br2": -0.81, "C3": -0.61, "C6": 0.08, "C8": 0.02, "C12": 0.01, "C16": -0.69, "C19": 0.08, "C21": 0.02, "C25": 0.02, "C29": -0.69, "C32": 0.09, "C34": 0.03, "C38": 0.01}, "work_function_eV": {"clean": 4.01, "with_it": 3.82}, "largest_move_of_a_slab_atom_Å": 0.31, "wavenumbers_cm-1": "13i 6 27 34 41 43 52 61 68 72 81 85 96 100 114 128 144 149 186 197 220 231 243 247 248 274 280 288 338 353 372 375 388 399 407 428 537 595 614 637 664 674 792 806 810 890 895 898 912 932 934 936 936 944 954 981 996 1006 1055 1062 1101 1140 1148 1150 1160 1166 1170 1181 1194 1286 1297 1299 1300 1307 1310 1342 1343 1346 1358 1362 1365 1374 1383 1387 1422 1427 1428 1430 1434 1435 1445 1446 1447 1448 1452 1452 2782 2812 2823 2869 2887 2908 2908 2910 2911 2917 2918 2926 2926 2931 2942 2968 2970 2972 2973 2975 2982 2982 2988 2991 2996 3004 3011", "structure_Å": "Al1 0.00 0.00 4.13; Br2 1.49 -1.41 2.92; C3 -2.28 1.28 2.35; H4 -2.57 0.23 2.57; H5 -1.19 1.41 2.57; C6 -3.12 2.28 3.17; H7 -4.13 2.29 2.70; C8 -3.32 1.89 4.64; H9 -2.36 1.87 5.18; H10 -3.79 0.90 4.73; H11 -3.97 2.62 5.15; C12 -2.55 3.69 3.07; H13 -3.20 4.43 3.57; H14 -2.43 4.01 2.02; H15 -1.55 3.75 3.54; C16 0.79 1.76 4.53; H17 -0.07 2.45 4.62; H18 1.20 1.70 5.56; C19 1.85 2.36 3.59; H20 1.60 2.08 2.54; C21 1.86 3.89 3.66; H22 0.89 4.31 3.38; H23 2.10 4.22 4.68; H24 2.62 4.32 2.98; C25 3.25 1.80 3.89; H26 3.28 0.71 3.81; H27 3.56 2.09 4.91; H28 3.99 2.22 3.19; C29 -1.23 -1.07 5.24; H30 -1.58 -0.40 6.05; H31 -0.55 -1.80 5.73; C32 -2.42 -1.84 4.65; H33 -3.13 -1.11 4.22; C34 -3.17 -2.61 5.75; H35 -2.51 -3.38 6.19; H36 -3.49 -1.93 6.55; H37 -4.06 -3.12 5.34; C38 -2.00 -2.79 3.52; H39 -2.87 -3.36 3.15; H40 -1.56 -2.25 2.67; H41 -1.25 -3.52 3.87; Al(s) 1.85 -1.92 0.03; Al(s) -2.40 1.44 0.31"}}, "notes": ["Whatever has over nine atoms other than H is in a wider cell than the rest. Each energy is taken against its own cell's clean slab."], "run_times": ["a search for a fragment's poses with the learned potential PET-MAD (153 atoms): 2,413 s on 16 vCPUs (Intel Xeon).", "a search for a step's saddles with the learned potential PET-MAD (153 atoms): 2,425 s on 16 vCPUs (Intel Xeon).", "rev-vdW-DF2 search for a saddle and its ends in our DFT code, with the learned potential PET-MAD choosing the steps (153 atoms): 5,887 s on 16 vCPUs (AMD EPYC).", "rev-vdW-DF2 relaxation of a slab in our DFT code (112 atoms): 74 s on 16 vCPUs (AMD EPYC).", "rev-vdW-DF2 single point on a slab in our DFT code, with a search for lower electronic states, 2 runs (112 atoms): 42 to 542 s each on 16 vCPUs (AMD EPYC, Intel Xeon).", "r²SCAN+rVV10 single point on a slab in our DFT code, with a search for lower electronic states, 2 runs (112 to 153 atoms): 659 to 738 s each on 16 vCPUs (Intel Xeon).", "optB88-vdW single point on a slab in our DFT code, with a search for lower electronic states, 2 runs (112 to 153 atoms): 220 to 254 s each on 16 vCPUs (Intel Xeon).", "RPBE single point on a slab in our DFT code, with a search for lower electronic states, 2 runs (112 to 153 atoms): 93 to 173 s each on 16 vCPUs (AMD EPYC, Intel Xeon).", "searches for saddles and their ends with a learned potential, and not DFT (153 atoms): 31 s on one shared H100.", "a run of our DFT code that needed more memory (153 atoms): 269 s on 16 vCPUs (AMD EPYC).", "rev-vdW-DF2 single point on a slab in our DFT code, with a search for lower electronic states (153 atoms): 636 s on 32 vCPUs (Intel Xeon).", "rev-vdW-DF2 force constants of an adsorbate by finite differences in our DFT code, 7 runs (153 atoms): 1,133 to 3,605 s each on 16 vCPUs (AMD EPYC, Intel Xeon)."]}